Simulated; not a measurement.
{"formula": "Na2YMoF8", "space_group": "P2/m", "property": "relaxed structure and formation energy", "method": {"name": "r²SCAN+U (U = 2.7 eV on Mo)", "program": "dft", "known_error": "On oxides and halides with a U in our tests, it missed measured formation enthalpies by 0.03 eV per atom and volumes by 1% on average. Its competing phases and elements may have used any of our builds. Put on one zero, their energies agreed within 0.13 meV per atom in nine of ten, but about one magnetic run in fifty ended in another state."}, "notes": ["The hull is built from a list of measured and predicted phases of these elements, in the same method. Most of those were relaxed by a learned potential and then loosely by DFT, which in a few left the potential's cell as it was.", "The energies of the metals with a U, and of O₂, F₂ and Cl₂, each have a shift that is fitted to measured formation enthalpies.", "In our tests on fluorides of Cr and Co, the method favoured the metal's higher valence by about 0.2 eV per metal atom, which bears on the energy above the hull.", "A label such as F1 counts that element's sites, in the structure's order.", "The formation energy is relative to bcc Na, hcp Y (ferromagnetic in r²SCAN, unlike the real metal; the moments lower that metal by about 40 meV per Y atom), Mo's fitted energy and F₂'s fitted energy.", "Our list of phases has no other structure of this formula, so none was compared.", "Its gap is called direct or indirect in the zone of the magnetic cell, which is twice as large as the crystal's primitive cell and folds its bands.", "The gap in r²SCAN+U may be too narrow, but a U on Mo or W can also open a gap in a crystal that is really a metal.", "r²SCAN+U can choose the wrong magnetic order, or give one to a crystal that really has none."], "values": {"formation_energy_eV_per_atom": -3.398, "energy_above_hull_meV_per_atom": 60, "band_gap_eV": 4.12, "gap_is_direct": false, "least_direct_gap_eV": 4.15, "density_g_per_cm3": 4.11, "volume_Å3_per_atom": 12.88, "magnetic_order": "antiferromagnetic", "kind_of_order_is_decided_in_this_method": true, "net_moment_μB_per_formula_unit": 0.0, "dimensions_of_bonding": 3, "is_polar": false, "nearest_neighbours_Å": {"Mo–F": 2.05, "Y–F": 2.23, "Na–F": 2.27}, "neighbours": {"Na": "8 F (2 at 2.27, 4 at 2.37 and 2 at 2.58 Å) [NaF₈ cube]", "Y": "8 F (2 at 2.23, 4 at 2.27 and 2 at 2.46 Å) [YF₈ cube]", "Mo": "8 F (2 at 2.05, 4 at 2.13 and 2 at 2.66 Å) [distorted MoF₈ cube]", "F1": "2 Y at 2.23 and 2.46 Å and 2 Na at 2.37 Å", "F2": "2 Mo at 2.05 and 2.66 Å and 2 Na at 2.27 Å", "F3": "1 Mo at 2.13 Å, 1 Y at 2.27 Å and 2 Na at 2.37 and 2.58 Å"}, "shortest_distances_of_other_pairs_Å": {"Na–Na": 3.48, "Y–Mo": 3.61, "Na–Mo": 3.7, "Na–Y": 3.77, "Y–Y": 3.95, "Mo–Mo": 3.95}, "lowest_mixture_of_other_formulas": [{"formula": "NaMoF4", "space_group": "P2_1/c", "share_of_atoms": 0.5, "formation_energy_eV_per_atom": -2.89, "structure_is_by_analogy": true}, {"formula": "NaYF4", "space_group": "P3", "share_of_atoms": 0.5, "formation_energy_eV_per_atom": -4.025, "structure_is_from": "the Materials Project"}], "energy_above_that_mixture_meV_per_atom": 60}, "structure": {"cell": {"a": 3.952, "b": 7.224, "c": 5.422, "beta": 93.08}, "sites": [["Na", "2i", 0, 0.2593, 0], ["Y", "1g", 0.5, 0, 0.5], ["Mo", "1h", 0.5, 0.5, 0.5], ["F", "2m", 0.0186, 0, 0.2674], ["F", "2n", 0.0753, 0.5, 0.2661], ["F", "4o", 0.446, 0.2613, 0.7261]], "relaxed_in": "r²SCAN+U (U = 2.7 eV on Mo)", "before_relaxation": {"source": "a calculated one from the Alexandria database", "space_group": "P2/m", "cell": {"a": 4, "b": 7.354, "c": 5.54, "beta": 92.85}, "sites": [["Na", "2i", 0, 0.259, 0], ["Y", "1g", 0.5, 0, 0.5], ["Mo", "1h", 0.5, 0.5, 0.5], ["F", "2m", 0.0208, 0, 0.2694], ["F", "2n", 0.0715, 0.5, 0.2674], ["F", "4o", 0.4475, 0.2596, 0.7245]]}}, "notes_on_the_results": {"notes": ["DFT reaches this structure both by itself and after a learned potential has taken the relaxation's first steps. No distortion of lower symmetry was looked for, except any that an order of spins or orbitals brings, so the crystal may be unstable against one.", "Through its 8 F, Na shares edges with 4 Na, 4 Y and 4 Mo. Through its 8 F, Y shares edges with 8 Na, 2 Y and 2 Mo. Through its 8 F, Mo shares edges with 8 Na, 2 Y and 2 Mo.", "Occupations of the d shells' natural orbitals, out of 1 for each spin, with U = 2.7 eV on Mo: Mo, majority 0.99 × 2, 0.97, 0.24, 0.21 and minority 0.21, 0.18, 0.10, 0.08, 0.07."]}, "run_times": {"relaxation_and_ground_state": ["The learned potential PET-MAD, first guess at the structure, which DFT may not use (12 atoms): 16 s on 4 vCPUs (AMD EPYC).", "r²SCAN+U single point, 9 runs (12 atoms): from 15 s (72 k-points, light settings) to 20 s (84 k-points, spin-polarised) on 4 vCPUs (Intel Xeon), summing to 2.5 min.", "r²SCAN+U single point, 9 runs (spin-polarised): from 5 s (24 atoms, 36 k-points, light settings) to 28 s (24 atoms, 128 k-points) on 16 vCPUs, summing to 1.7 min.", "r²SCAN+U relaxation, 3 runs (12 atoms, spin-polarised): from 8 s (72 k-points, 2 steps) to 25 s (84 k-points, 10 steps) on 16 vCPUs (Intel Xeon), summing to 42 s.", "r²SCAN+U single point with band energies, 2 runs (24 atoms, 128 k-points, spin-polarised): 38 s (bands at 85 k-points) and 56 s (bands at 57 k-points) on 16 vCPUs (Intel Xeon).", "Together these used 75 vCPU-minutes."]}}